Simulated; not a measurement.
{"formula": "HgZr4S8", "space_group": "R-3m", "property": "effective masses", "method": {"name": "r²SCAN+rVV10 without spin–orbit coupling or phonons, as the bare bands' conductivity masses, averaged over each edge's carriers at 300 K", "program": "The DFT code and BoltzTraP2 26.3.1"}, "notes": ["A carrier's mass is the harmonic mean over directions.", "The distance to the next band is the least at one k-point, among the states within 0.1 eV of the edge.", "Coordinates of k are in the reciprocal axes of the conventional cell."], "caution": "Some of these results are doubtful; see the notes after them.", "structure": {"cell": {"a": 7.339, "c": 23.946}, "sites": [["Hg", "3a", 0, 0, 0], ["Zr", "3b", 0, 0, 0.5], ["Zr", "9d", 0.5, 0, 0.5], ["S", "6c", 0, 0, 0.2272], ["S", "18h", 0.1664, 0.8336, 0.1061]], "relaxed_in": "r²SCAN+rVV10", "starting_structure": "a calculated one from the Alexandria database"}, "values": {"electron_mass_mₑ": 0.92, "electron_masses_by_direction_mₑ": {"in the ab plane": 0.64, "along c": 7.8}, "electron_density_of_states_mass_mₑ": 3.7, "effective_density_of_conduction_states_at_300_K_per_cm3": 1.8e+20, "conduction_bottom_at": "Γ", "distance_to_the_next_conduction_band_eV": 0.0, "hole_mass_mₑ": 0.24, "hole_masses_by_direction_mₑ": {"in the ab plane": 0.51, "along c": 0.12}, "hole_density_of_states_mass_mₑ": 0.26, "effective_density_of_valence_states_at_300_K_per_cm3": 3.3e+18, "valence_top_at": "zone-boundary point k = (0, 0, 1.5)", "distance_to_the_next_valence_band_eV": 1.26}, "ground_state": {"method": "r²SCAN+rVV10", "program": "dft", "energy_above_hull_meV_per_atom": 71, "magnetic_order": "none"}, "notes_on_the_results": {"notes": ["The conduction band comes within 0.02 eV of its bottom at the zone-boundary point k = (0, 0, 1.5) too.", "Two bands meet at the conduction bottom, to within 5 meV.", "The gap of these bands, 0.14 eV, is well under HSE06's with spin–orbit coupling, 0.37, so a light band's mass is probably too light.", "The remaining notes are on the crystal's structure and ground state.", "The crystal's strongest bonds, judged by their lengths, formed layers before its relaxation, and now form a three-dimensional network.", "In r²SCAN+rVV10, a gap as narrow as this crystal's is often half the real one, or less."], "on_the_method": {"known_error": "These bands' gap is far from HSE06's, which our tests don't cover, and a light band's mass can then be off by a factor of two or more."}}, "run_times": {"this_property": ["r²SCAN+rVV10 single point with band energies, 6 runs (13 atoms, 100 k-points): from 5 s (bands at 28 k-points) to 76 s (bands at 320 k-points) on 16 vCPUs (Intel Xeon), summing to 2.8 min.", "r²SCAN+rVV10 single point with band energies (13 atoms, 100 k-points, bands at 1 k-point): 13 s on 4 vCPUs (Intel Xeon).", "BoltzTraP2, band interpolation and Boltzmann transport (13 atoms, 4 bands, 510 irreducible k-points): 12 s on 4 vCPUs (AMD EPYC).", "Together these used 46 vCPU-minutes."]}}